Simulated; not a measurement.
{"material": "ScGa₂ on Si(110)", "family": "metallic compounds on silicon and germanium", "design": {"semiconductor": "Si", "face": "(110)", "contact": "ScGa2"}, "name": "ScGa₂ on Si(110)", "semiconductor": "Si", "semiconductor_face": "(110)", "contact": "ScGa2", "contact_structure": "relaxed from COD 1523235", "contact_space_group": "Imma", "spin": "none, so any magnetic order is left out", "terminating_element": null, "segregated_element": null, "method": "Periodic cells of alternating semiconductor and contact, each with two interfaces and its own orientation of the contact, which takes the strain. The learned potential PET-MAD chose each cell's endings and arrangement. Our DFT code then relaxed all but the semiconductor's middle in r²SCAN (PAW, 480 eV). A barrier joins r²SCAN's Fermi level to the bulk's HSE06 band edges through the electrostatic potential in that middle, with spin–orbit coupling in the valence edge. It and the interface energy are means of the cell's two interfaces. The interface energy is against the bulk semiconductor and the strained contact, whose strain energy is the learned potential's, at the chemical potentials given, which are in the middle of any range that is left free, and against the pure element for any added atoms. That with no reservoir has each cell at the potentials that favour it least, of those that the two crystals allow. A relaxation has settled once its forces are under 0.12 eV/Å and the next step promises under 0.03 eV, or once they are under 0.35 eV/Å and two steps have gained under 0.03 eV.", "check_against_measurements": {"summary": "This method failed its comparison with measurements on such contacts. Against published barriers of 12 compound contacts on Si and Ge, half of them sputtered nitrides and most with one reading, it was 0.30 eV off (root mean square). The difference between two contacts was 0.36 eV off, which is worse than the 0.26 eV of predicting none, and had the right sign in only 7 of 18 pairs that differ by 0.2 eV or more. Three of the nitrides, including the worst miss, had an amorphous layer at the interface, which the calculation lacks, but it fails without them too. SiGe and interface energies are unchecked. So these values are this method's, and aren't known to be a real contact's.", "properties": {}}, "notes": ["every interface is clean and at 0 K; the search lets the outer 3 to 4 Å of each crystal mix, which for a reactive metal can take up most or all of the contact, as that may be only 11 Å thick", "the search is short and can miss the lowest arrangement, and the barriers have no image lowering or band bending", "the k-mesh is shifted to leave out the zone's centre, so states at a band's very edge aren't sampled; a negative barrier means that the Fermi level lies in the band, and its size is rough", "VASP supplied the band edges' small steps from the k-mesh to the true extrema, and the spin–orbit shift"], "caution": "Some of these results are doubtful; see the notes after them.", "electron_barrier_eV": 0.37, "hole_barrier_eV": 0.75, "hse06_band_gap_eV": 1.12, "interface_energy_J_per_m2": 0.73, "interface_energy_with_no_reservoir_J_per_m2": 1.32, "values_are": "means over the cells", "cells_without_a_result": 0, "barrier_standard_error_eV": 0.07, "barrier_standard_error_is": "from the 0.14 eV by which such a contact's cells usually scatter", "chemical_potentials_against_the_elements_eV": {"Si": 0.0, "Sc": -0.96, "Ga": -0.48}, "cells": [{"contact_face": "(101)", "contact_strains_percent": [0.2, -4.8], "area_angstrom2": 83.7, "formula": "Ga36Sc27Si105", "electron_barrier_eV": 0.32, "hole_barrier_eV": 0.79, "interface_energy_J_per_m2": 0.63, "rough_electron_barriers_at_the_semiconductors_upper_and_lower_faces_from_the_field_in_its_middle_eV": [0.26, 0.39], "k_mesh": [6, 2, 1], "largest_force_eV_per_angstrom": 0.052, "relaxation_settled": true, "thickest_mixed_layer_angstrom": 0.4, "contact_atoms": 63, "contact_atoms_over_3.6_angstrom_from_the_semiconductors": 41, "structure_from_the_learned_potential": {"lattice_angstrom": [[0.0, 5.44, 0.0], [-15.386, 0.0, 0.0], [-6.905, -0.569, 38.454]], "species": ["Ga", "Ga", "Ga", "Ga", "Ga", "Ga", "Ga", "Ga", "Ga", "Ga", "Ga", "Ga", "Sc", "Sc", "Sc", "Sc", "Sc", "Sc", "Si", "Sc", "Si", "Si", "Si", "Si", "Si", "Si", "Si", "Si", "Si", "Si", "Si", "Si", "Si", "Si", "Si", "Si", "Si", "Si", "Si", "Si", "Si", "Si", "Si", "Si", "Si", "Si", "Si", "Si", "Si", "Si", "Si", "Si", "Si", "Si", "Si", "Si", "Si", "Si", "Si", "Si", "Si", "Si", "Si", "Si", "Si", "Si", "Si", "Si", "Si", "Si", "Si", "Si", "Si", "Si", "Si", "Si", "Si", "Si", "Si", "Si", "Si", "Si", "Si", "Si", "Si", "Si", "Si", "Si", "Si", "Si", "Si", "Si", "Si", "Si", "Si", "Si", "Si", "Si", "Si", "Si", "Si", "Si", "Si", "Si", "Si", "Si", "Si", "Si", "Si", "Si", "Si", "Si", "Si", "Si", "Si", "Si", "Si", "Si", "Si", "Si", "Si", "Si", "Si", "Si", "Sc", "Sc", "Sc", "Sc", "Sc", "Sc", "Sc", "Sc", "Ga", "Ga", "Ga", "Ga", "Ga", "Ga", "Ga", "Ga", "Ga", "Ga", "Ga", "Ga", "Sc", "Sc", "Sc", "Sc", "Sc", "Sc", "Ga", "Ga", "Ga", "Ga", "Ga", "Ga", "Ga", "Ga", "Ga", "Ga", "Ga", "Ga", "Sc", "Sc", "Sc", "Sc", "Sc", "Sc"], "cartesian_positions_angstrom": [[-1.911, 2.267, -16.209], [-15.047, 3.707, -16.102], [-9.977, 1.892, -16.123], [-6.892, 4.029, -16.113], [-4.843, 0.19, -16.137], [-12.086, 0.283, -15.995], [-8.739, 0.009, -15.015], [-0.629, 0.578, -14.907], [-3.68, 3.791, -14.919], [-13.851, 1.809, -14.799], [-5.645, 2.261, -14.814], [-10.811, 3.91, -14.672], [-8.236, 2.72, -13.903], [-3.197, 1.024, -13.837], [-1.251, 3.642, -13.801], [-13.463, 4.366, -13.758], [-6.228, 5.385, -13.416], [-11.443, 1.473, -13.319], [-8.88, 0.434, -12.64], [-15.204, 1.212, -12.264], [-5.722, 2.603, -11.995], [-3.815, 4.267, -11.913], [-11.424, 4.37, -11.721], [-2.036, 2.678, -11.52], [-15.241, 4.003, -11.504], [-7.774, 4.098, -11.469], [-9.67, 2.71, -11.479], [-13.215, 2.798, -11.391], [-5.767, 1.448, -9.799], [-3.899, 5.405, -9.766], [-1.968, 1.322, -9.634], [-15.368, 5.435, -9.611], [-11.498, 5.42, -9.591], [-7.663, 0.043, -9.57], [-13.398, 1.353, -9.562], [-9.611, 1.374, -9.544], [-5.756, 2.71, -7.768], [-3.859, 4.099, -7.774], [-1.939, 2.72, -7.717], [-0.004, 4.073, -7.683], [-11.528, 4.069, -7.675], [-7.658, 4.094, -7.67], [-13.461, 2.726, -7.656], [-9.589, 2.742, -7.644], [-13.465, 1.352, -5.754], [-9.602, 1.355, -5.752], [-5.753, 1.374, -5.802], [-1.936, 1.366, -5.779], [-11.535, 0.004, -5.766], [-7.67, 0.01, -5.755], [-3.85, -0.014, -5.804], [-0.011, 0.009, -5.766], [-11.539, 4.08, -3.846], [-7.693, 4.08, -3.846], [-3.846, 4.08, -3.846], [0.0, 4.08, -3.846], [-9.616, 2.72, -3.846], [-5.77, 2.72, -3.846], [-1.923, 2.72, -3.846], [-13.462, 2.72, -3.846], [-9.616, 1.36, -1.923], [-5.77, 1.36, -1.923], [-1.923, 1.36, -1.923], [-13.462, 1.36, -1.923], [-7.693, 0.0, -1.923], [-3.846, 0.0, -1.923], [0.0, 0.0, -1.923], [-11.539, 0.0, -1.923], [-7.693, 4.08, 0.0], [-3.846, 4.08, 0.0], [0.0, 4.08, 0.0], [-11.539, 4.08, 0.0], [-5.77, 2.72, 0.0], [-1.923, 2.72, 0.0], [-13.462, 2.72, 0.0], [-9.616, 2.72, 0.0], [-5.77, 1.36, 1.923], [-1.923, 1.36, 1.923], [-13.462, 1.36, 1.923], [-9.616, 1.36, 1.923], [-3.846, 0.0, 1.923], [0.0, 0.0, 1.923], [-11.539, 0.0, 1.923], [-7.693, 0.0, 1.923], [-3.846, 4.08, 3.846], [0.0, 4.08, 3.846], [-11.539, 4.08, 3.846], [-7.693, 4.08, 3.846], [-1.923, 2.72, 3.846], [-13.462, 2.72, 3.846], [-9.616, 2.72, 3.846], [-5.77, 2.72, 3.846], [-1.943, 1.358, 5.771], [-13.473, 1.356, 5.768], [-9.606, 1.348, 5.762], [-5.764, 1.374, 5.795], [-0.018, 0.008, 5.761], [-11.54, 0.005, 5.755], [-7.682, 0.001, 5.77], [-3.856, -0.011, 5.793], [-11.528, 4.047, 7.64], [-0.039, 4.057, 7.66], [-13.478, 2.728, 7.68], [-9.6, 2.709, 7.682], [-7.686, 4.092, 7.7], [-1.95, 2.696, 7.711], [-5.766, 2.733, 7.736], [-3.85, 4.097, 7.753], [-11.569, 5.4, 9.541], [-13.479, 1.311, 9.552], [-15.394, 5.368, 9.6], [-7.638, 0.041, 9.624], [-9.624, 1.348, 9.616], [-1.982, 1.363, 9.674], [-5.746, 1.449, 9.713], [-3.905, 5.427, 9.724], [-11.686, 4.008, 11.414], [-2.021, 2.992, 11.456], [-7.525, 4.098, 11.494], [-9.663, 2.766, 11.525], [-15.161, 3.984, 11.557], [-13.257, 2.324, 11.674], [-5.725, 2.549, 11.872], [-3.916, 4.363, 11.888], [-0.262, 1.207, 12.085], [-9.707, 0.106, 12.311], [-3.327, 1.47, 13.49], [-13.269, 5.154, 13.468], [-6.226, 0.25, 13.801], [-8.183, 3.088, 13.794], [-11.334, 2.352, 13.843], [-1.179, 3.977, 13.932], [-14.043, 2.692, 14.667], [-0.748, 1.167, 14.817], [-3.755, 4.44, 14.854], [-10.897, 4.893, 14.866], [-5.736, 2.914, 14.922], [-8.762, 0.714, 14.927], [-12.721, 0.953, 16.045], [-4.574, 1.065, 16.153], [-14.841, 4.81, 16.082], [-2.472, 2.651, 16.124], [-9.718, 2.99, 16.143], [-7.477, 4.438, 16.208], [-7.211, 1.72, 17.186], [-2.099, 5.349, 17.164], [-12.373, 3.626, 17.093], [-5.043, 4.092, 17.679], [-15.338, 2.325, 17.565], [-10.204, 0.536, 17.596], [-4.703, 1.35, 18.674], [-14.979, 5.021, 18.607], [-9.874, 3.244, 18.613], [-2.589, 2.876, 18.645], [-12.868, 1.122, 18.564], [-7.711, 4.697, 18.68], [-8.592, 1.425, 19.784], [-3.436, 4.992, 19.916], [-13.72, 3.227, 19.81], [-6.438, 2.885, 19.867], [-1.313, 1.065, 19.816], [-11.61, 4.763, 19.794], [-6.107, 0.157, 20.883], [-0.98, 3.76, 20.872], [-11.268, 2.029, 20.796], [-3.955, 2.48, 21.35], [-14.215, 0.772, 21.292], [-9.104, 4.419, 21.296]]}, "structure_relaxed_in_r2scan": {"lattice_angstrom": [[0.0, 5.44, 0.0], [-15.386, 0.0, 0.0], [-6.911, -0.53, 38.477]], "species": ["Ga", "Ga", "Ga", "Ga", "Ga", "Ga", "Ga", "Ga", "Ga", "Ga", "Ga", "Ga", "Sc", "Sc", "Sc", "Sc", "Sc", "Sc", "Si", "Sc", "Si", "Si", "Si", "Si", "Si", "Si", "Si", "Si", "Si", "Si", "Si", "Si", "Si", "Si", "Si", "Si", "Si", "Si", "Si", "Si", "Si", "Si", "Si", "Si", "Si", "Si", "Si", "Si", "Si", "Si", "Si", "Si", "Si", "Si", "Si", "Si", "Si", "Si", "Si", "Si", "Si", "Si", "Si", "Si", "Si", "Si", "Si", "Si", "Si", "Si", "Si", "Si", "Si", "Si", "Si", "Si", "Si", "Si", "Si", "Si", "Si", "Si", "Si", "Si", "Si", "Si", "Si", "Si", "Si", "Si", "Si", "Si", "Si", "Si", "Si", "Si", "Si", "Si", "Si", "Si", "Si", "Si", "Si", "Si", "Si", "Si", "Si", "Si", "Si", "Si", "Si", "Si", "Si", "Si", "Si", "Si", "Si", "Si", "Si", "Si", "Si", "Si", "Si", "Si", "Sc", "Sc", "Sc", "Sc", "Sc", "Sc", "Sc", "Sc", "Ga", "Ga", "Ga", "Ga", "Ga", "Ga", "Ga", "Ga", "Ga", "Ga", "Ga", "Ga", "Sc", "Sc", "Sc", "Sc", "Sc", "Sc", "Ga", "Ga", "Ga", "Ga", "Ga", "Ga", "Ga", "Ga", "Ga", "Ga", "Ga", "Ga", "Sc", "Sc", "Sc", "Sc", "Sc", "Sc"], "cartesian_positions_angstrom": [[-1.948, 2.239, -16.194], [-15.06, 3.676, -16.115], [-9.984, 1.885, -16.123], [-6.933, 4.052, -16.12], [-4.847, 0.217, -16.128], [-12.11, 0.256, -16.002], [-8.771, 0.024, -14.975], [-0.634, 0.581, -14.878], [-3.711, 3.814, -14.927], [-13.857, 1.802, -14.803], [-5.683, 2.298, -14.811], [-10.826, 3.886, -14.732], [-8.25, 2.728, -13.911], [-3.2, 1.043, -13.832], [-1.276, 3.62, -13.823], [-13.478, 4.339, -13.76], [-6.207, 5.332, -13.458], [-11.447, 1.501, -13.322], [-8.912, 0.449, -12.602], [-15.154, 1.243, -12.242], [-5.691, 2.555, -12.005], [-3.828, 4.25, -11.899], [-11.41, 4.411, -11.748], [-2.052, 2.67, -11.528], [-15.242, 4.006, -11.527], [-7.794, 4.107, -11.475], [-9.662, 2.701, -11.479], [-13.207, 2.848, -11.362], [-5.754, 1.45, -9.791], [-3.901, 5.39, -9.759], [-1.972, 1.318, -9.628], [-15.369, 5.422, -9.626], [-11.495, 5.402, -9.593], [-7.651, 0.04, -9.571], [-13.384, 1.348, -9.577], [-9.612, 1.367, -9.544], [-5.754, 2.706, -7.759], [-3.865, 4.1, -7.762], [-1.942, 2.723, -7.722], [-0.002, 4.073, -7.688], [-11.525, 4.058, -7.676], [-7.652, 4.092, -7.67], [-13.462, 2.716, -7.668], [-9.583, 2.738, -7.646], [-13.465, 1.351, -5.758], [-9.6, 1.351, -5.754], [-5.752, 1.373, -5.796], [-1.935, 1.368, -5.782], [-11.534, -0.001, -5.769], [-7.668, 0.008, -5.755], [-3.848, -0.013, -5.797], [-0.011, 0.006, -5.769], [-11.539, 4.08, -3.846], [-7.693, 4.08, -3.846], [-3.846, 4.08, -3.846], [0.0, 4.08, -3.846], [-9.616, 2.72, -3.846], [-5.77, 2.72, -3.846], [-1.923, 2.72, -3.846], [-13.462, 2.72, -3.846], [-9.616, 1.36, -1.923], [-5.77, 1.36, -1.923], [-1.923, 1.36, -1.923], [-13.462, 1.36, -1.923], [-7.693, 0.0, -1.923], [-3.846, 0.0, -1.923], [0.0, 0.0, -1.923], [-11.539, 0.0, -1.923], [-7.693, 4.08, 0.0], [-3.846, 4.08, 0.0], [0.0, 4.08, 0.0], [-11.539, 4.08, 0.0], [-5.77, 2.72, 0.0], [-1.923, 2.72, 0.0], [-13.462, 2.72, 0.0], [-9.616, 2.72, 0.0], [-5.77, 1.36, 1.923], [-1.923, 1.36, 1.923], [-13.462, 1.36, 1.923], [-9.616, 1.36, 1.923], [-3.846, 0.0, 1.923], [0.0, 0.0, 1.923], [-11.539, 0.0, 1.923], [-7.693, 0.0, 1.923], [-3.846, 4.08, 3.846], [0.0, 4.08, 3.846], [-11.539, 4.08, 3.846], [-7.693, 4.08, 3.846], [-1.923, 2.72, 3.846], [-13.462, 2.72, 3.846], [-9.616, 2.72, 3.846], [-5.77, 2.72, 3.846], [-1.947, 1.357, 5.77], [-13.472, 1.354, 5.766], [-9.602, 1.346, 5.761], [-5.766, 1.371, 5.793], [-0.02, 0.008, 5.758], [-11.536, 0.002, 5.758], [-7.681, -0.006, 5.771], [-3.856, -0.014, 5.789], [-11.521, 4.044, 7.646], [-0.043, 4.049, 7.647], [-13.477, 2.726, 7.678], [-9.595, 2.703, 7.682], [-7.682, 4.092, 7.708], [-1.955, 2.69, 7.712], [-5.761, 2.728, 7.732], [-3.854, 4.097, 7.745], [-11.575, 5.39, 9.548], [-13.474, 1.3, 9.537], [-15.393, 5.357, 9.577], [-7.636, 0.048, 9.62], [-9.626, 1.365, 9.629], [-1.988, 1.369, 9.678], [-5.74, 1.46, 9.722], [-3.9, 5.426, 9.712], [-11.728, 3.983, 11.416], [-2.017, 3.019, 11.438], [-7.528, 4.097, 11.491], [-9.671, 2.763, 11.547], [-15.15, 3.976, 11.532], [-13.229, 2.258, 11.675], [-5.721, 2.564, 11.881], [-3.914, 4.384, 11.886], [-0.244, 1.219, 12.033], [-9.747, 0.079, 12.31], [-3.297, 1.46, 13.519], [-13.294, 5.156, 13.516], [-6.224, 0.226, 13.802], [-8.179, 3.131, 13.823], [-11.312, 2.391, 13.844], [-1.163, 3.979, 13.918], [-14.03, 2.684, 14.689], [-0.706, 1.154, 14.778], [-3.734, 4.412, 14.859], [-10.884, 4.891, 14.874], [-5.72, 2.892, 14.924], [-8.758, 0.727, 14.907], [-12.691, 0.98, 16.055], [-4.588, 1.046, 16.15], [-14.84, 4.81, 16.081], [-2.446, 2.633, 16.12], [-9.704, 3.0, 16.158], [-7.446, 4.472, 16.203], [-7.209, 1.746, 17.183], [-2.097, 5.353, 17.162], [-12.359, 3.645, 17.119], [-5.046, 4.1, 17.686], [-15.328, 2.33, 17.56], [-10.197, 0.552, 17.607], [-4.714, 1.363, 18.685], [-14.986, 5.032, 18.616], [-9.872, 3.246, 18.63], [-2.584, 2.892, 18.643], [-12.863, 1.134, 18.58], [-7.709, 4.72, 18.69], [-8.598, 1.434, 19.81], [-3.45, 5.006, 19.927], [-13.722, 3.247, 19.825], [-6.442, 2.905, 19.872], [-1.308, 1.091, 19.828], [-11.598, 4.783, 19.818], [-6.113, 0.168, 20.904], [-0.991, 3.786, 20.888], [-11.264, 2.044, 20.798], [-3.972, 2.508, 21.354], [-14.227, 0.818, 21.338], [-9.113, 4.432, 21.328]]}}, {"contact_face": "(110)", "contact_strains_percent": [4.5, -1.6], "area_angstrom2": 62.8, "formula": "Ga31Sc19Si76", "electron_barrier_eV": 0.35, "hole_barrier_eV": 0.77, "interface_energy_J_per_m2": 0.71, "rough_electron_barriers_at_the_semiconductors_upper_and_lower_faces_from_the_field_in_its_middle_eV": [0.22, 0.49], "k_mesh": [6, 2, 1], "largest_force_eV_per_angstrom": 0.066, "relaxation_settled": true, "thickest_mixed_layer_angstrom": 2.1, "contact_atoms": 50, "contact_atoms_over_3.6_angstrom_from_the_semiconductors": 32, "structure_from_the_learned_potential": {"lattice_angstrom": [[0.0, 5.44, 0.0], [-11.539, 0.0, 0.0], [2.006, 0.172, 38.614]], "species": ["Ga", "Ga", "Ga", "Ga", "Sc", "Sc", "Ga", "Ga", "Ga", "Ga", "Sc", "Sc", "Si", "Si", "Si", "Si", "Si", "Si", "Si", "Si", "Si", "Si", "Si", "Si", "Si", "Si", "Si", "Si", "Si", "Si", "Si", "Si", "Si", "Si", "Si", "Si", "Si", "Si", "Si", "Si", "Si", "Si", "Si", "Si", "Si", "Si", "Si", "Si", "Si", "Si", "Si", "Si", "Si", "Si", "Si", "Si", "Si", "Si", "Si", "Si", "Si", "Si", "Si", "Si", "Si", "Si", "Si", "Si", "Si", "Si", "Si", "Si", "Si", "Si", "Si", "Si", "Si", "Si", "Si", "Si", "Si", "Si", "Si", "Sc", "Si", "Si", "Si", "Si", "Sc", "Sc", "Si", "Ga", "Ga", "Ga", "Sc", "Sc", "Ga", "Ga", "Ga", "Ga", "Sc", "Sc", "Ga", "Ga", "Ga", "Ga", "Sc", "Sc", "Ga", "Ga", "Ga", "Ga", "Sc", "Sc", "Ga", "Ga", "Ga", "Ga", "Sc", "Sc", "Ga", "Ga", "Ga", "Ga", "Sc", "Sc"], "cartesian_positions_angstrom": [[-9.569, 3.969, -15.336], [-3.717, 3.709, -15.207], [-5.201, 0.338, -14.853], [-11.097, 0.623, -14.917], [-6.692, 3.514, -14.194], [-0.884, 3.45, -14.171], [-9.303, 2.144, -13.72], [-3.675, 1.949, -13.358], [-6.985, 0.733, -13.078], [-1.294, 0.56, -13.071], [-9.645, 5.133, -12.72], [-3.816, 4.615, -12.454], [-5.786, 2.49, -11.73], [-1.894, 2.49, -11.608], [-0.181, 4.071, -11.472], [-7.53, 4.079, -11.432], [-9.626, 2.76, -11.408], [-3.843, 5.324, -9.771], [-5.675, 1.37, -9.643], [-0.058, 0.007, -9.578], [-1.997, 1.335, -9.579], [-9.609, 1.307, -9.58], [-7.612, 0.032, -9.562], [-3.843, 4.118, -7.736], [-5.74, 2.736, -7.714], [-1.942, 2.735, -7.689], [-9.61, 2.714, -7.68], [-0.001, 4.061, -7.678], [-7.676, 4.068, -7.677], [-1.927, 1.363, -5.771], [-9.611, 1.349, -5.761], [-5.759, 1.367, -5.784], [-0.002, 0.002, -5.766], [-7.683, 0.002, -5.764], [-3.845, -0.0, -5.782], [0.0, 4.08, -3.846], [-7.693, 4.08, -3.846], [-3.846, 4.08, -3.846], [-9.616, 2.72, -3.846], [-5.77, 2.72, -3.846], [-1.923, 2.72, -3.846], [-9.616, 1.36, -1.923], [-5.77, 1.36, -1.923], [-1.923, 1.36, -1.923], [-7.693, 0.0, -1.923], [-3.846, 0.0, -1.923], [0.0, 0.0, -1.923], [-7.693, 4.08, 0.0], [-3.846, 4.08, 0.0], [0.0, 4.08, 0.0], [-5.77, 2.72, 0.0], [-1.923, 2.72, 0.0], [-9.616, 2.72, 0.0], [-5.77, 1.36, 1.923], [-1.923, 1.36, 1.923], [-9.616, 1.36, 1.923], [-3.846, 0.0, 1.923], [0.0, 0.0, 1.923], [-7.693, 0.0, 1.923], [-3.846, 4.08, 3.846], [0.0, 4.08, 3.846], [-7.693, 4.08, 3.846], [-1.923, 2.72, 3.846], [-9.616, 2.72, 3.846], [-5.77, 2.72, 3.846], [-1.939, 1.355, 5.779], [-9.617, 1.346, 5.767], [-5.762, 1.364, 5.774], [-0.014, 0.004, 5.756], [-7.685, 0.005, 5.766], [-3.851, -0.008, 5.772], [-0.033, 4.043, 7.641], [-9.615, 2.764, 7.65], [-7.679, 4.084, 7.686], [-5.768, 2.731, 7.697], [-3.841, 4.109, 7.727], [-1.95, 2.705, 7.717], [-0.036, 5.43, 9.499], [-9.625, 1.311, 9.491], [-5.828, 1.335, 9.602], [-7.708, 5.377, 9.636], [-3.839, 5.467, 9.679], [-1.85, 1.415, 9.706], [-9.775, 4.005, 10.871], [-0.707, 2.63, 11.46], [-4.188, 4.037, 11.526], [-6.044, 2.568, 11.567], [-9.982, 1.435, 11.87], [-0.95, 5.355, 12.281], [-6.812, 5.288, 12.35], [-8.11, 2.857, 12.875], [-2.544, 3.18, 13.134], [-4.092, 0.07, 13.423], [-9.784, 4.965, 13.513], [-11.414, 2.666, 14.088], [-5.506, 2.558, 14.215], [-8.098, 1.19, 14.754], [-2.399, 1.324, 14.801], [-5.889, 5.279, 15.136], [-0.221, 5.417, 15.091], [-2.761, 4.01, 15.855], [-8.397, 3.892, 15.726], [-10.021, 1.554, 16.395], [-4.218, 1.511, 16.561], [-5.642, 3.612, 16.962], [-11.464, 3.665, 16.862], [-1.412, 1.16, 17.521], [-7.188, 1.161, 17.502], [-3.946, 5.206, 18.294], [-9.756, 5.245, 18.17], [-1.781, 3.856, 18.574], [-7.596, 3.869, 18.539], [-4.346, 2.477, 19.315], [-10.141, 2.515, 19.204], [-0.089, 5.493, 19.892], [-5.876, 5.45, 19.893], [-7.278, 2.138, 20.316], [-1.539, 2.117, 20.339], [-3.02, 5.083, 21.014], [-8.846, 5.175, 20.938], [-5.606, 3.734, 21.686], [-11.413, 3.752, 21.671], [-3.399, 2.342, 22.058], [-9.216, 2.48, 21.916], [-5.932, 1.016, 22.698], [-0.279, 1.007, 22.727]]}, "structure_relaxed_in_r2scan": {"lattice_angstrom": [[0.0, 5.44, 0.0], [-11.539, 0.0, 0.0], [2.069, 0.222, 38.638]], "species": ["Ga", "Ga", "Ga", "Ga", "Sc", "Sc", "Ga", "Ga", "Ga", "Ga", "Sc", "Sc", "Si", "Si", "Si", "Si", "Si", "Si", "Si", "Si", "Si", "Si", "Si", "Si", "Si", "Si", "Si", "Si", "Si", "Si", "Si", "Si", "Si", "Si", "Si", "Si", "Si", "Si", "Si", "Si", "Si", "Si", "Si", "Si", "Si", "Si", "Si", "Si", "Si", "Si", "Si", "Si", "Si", "Si", "Si", "Si", "Si", "Si", "Si", "Si", "Si", "Si", "Si", "Si", "Si", "Si", "Si", "Si", "Si", "Si", "Si", "Si", "Si", "Si", "Si", "Si", "Si", "Si", "Si", "Si", "Si", "Si", "Si", "Sc", "Si", "Si", "Si", "Si", "Sc", "Sc", "Si", "Ga", "Ga", "Ga", "Sc", "Sc", "Ga", "Ga", "Ga", "Ga", "Sc", "Sc", "Ga", "Ga", "Ga", "Ga", "Sc", "Sc", "Ga", "Ga", "Ga", "Ga", "Sc", "Sc", "Ga", "Ga", "Ga", "Ga", "Sc", "Sc", "Ga", "Ga", "Ga", "Ga", "Sc", "Sc"], "cartesian_positions_angstrom": [[-9.575, 3.914, -15.39], [-3.744, 3.68, -15.187], [-5.236, 0.324, -14.871], [-11.083, 0.59, -14.94], [-6.722, 3.48, -14.228], [-0.877, 3.412, -14.166], [-9.335, 2.14, -13.719], [-3.7, 1.919, -13.33], [-7.019, 0.705, -13.106], [-1.282, 0.544, -13.097], [-9.64, 5.062, -12.793], [-3.817, 4.605, -12.46], [-5.802, 2.445, -11.738], [-1.858, 2.469, -11.622], [-0.2, 4.111, -11.465], [-7.505, 4.093, -11.433], [-9.6, 2.799, -11.404], [-3.84, 5.317, -9.772], [-5.672, 1.368, -9.632], [-0.061, 0.026, -9.564], [-2.004, 1.342, -9.576], [-9.611, 1.329, -9.579], [-7.611, 0.042, -9.558], [-3.846, 4.125, -7.734], [-5.74, 2.739, -7.713], [-1.945, 2.741, -7.691], [-9.609, 2.723, -7.674], [-0.001, 4.069, -7.673], [-7.676, 4.077, -7.674], [-1.93, 1.368, -5.773], [-9.612, 1.352, -5.76], [-5.76, 1.37, -5.784], [-0.005, 0.006, -5.764], [-7.682, 0.005, -5.762], [-3.847, 0.001, -5.781], [0.0, 4.08, -3.846], [-7.693, 4.08, -3.846], [-3.846, 4.08, -3.846], [-9.616, 2.72, -3.846], [-5.77, 2.72, -3.846], [-1.923, 2.72, -3.846], [-9.616, 1.36, -1.923], [-5.77, 1.36, -1.923], [-1.923, 1.36, -1.923], [-7.693, 0.0, -1.923], [-3.846, 0.0, -1.923], [0.0, 0.0, -1.923], [-7.693, 4.08, 0.0], [-3.846, 4.08, 0.0], [0.0, 4.08, 0.0], [-5.77, 2.72, 0.0], [-1.923, 2.72, 0.0], [-9.616, 2.72, 0.0], [-5.77, 1.36, 1.923], [-1.923, 1.36, 1.923], [-9.616, 1.36, 1.923], [-3.846, 0.0, 1.923], [0.0, 0.0, 1.923], [-7.693, 0.0, 1.923], [-3.846, 4.08, 3.846], [0.0, 4.08, 3.846], [-7.693, 4.08, 3.846], [-1.923, 2.72, 3.846], [-9.616, 2.72, 3.846], [-5.77, 2.72, 3.846], [-1.945, 1.356, 5.78], [-9.623, 1.342, 5.773], [-5.758, 1.366, 5.776], [-0.02, -0.006, 5.768], [-7.684, 0.009, 5.759], [-3.852, -0.011, 5.773], [-0.043, 4.036, 7.661], [-9.614, 2.76, 7.664], [-7.676, 4.081, 7.667], [-5.764, 2.728, 7.703], [-3.848, 4.12, 7.735], [-1.965, 2.698, 7.72], [-0.062, 5.414, 9.528], [-9.636, 1.269, 9.498], [-5.85, 1.362, 9.627], [-7.695, 5.357, 9.617], [-3.863, 5.463, 9.7], [-1.864, 1.42, 9.714], [-9.763, 3.978, 10.862], [-0.748, 2.663, 11.433], [-4.21, 3.989, 11.517], [-6.124, 2.616, 11.591], [-10.03, 1.462, 11.86], [-0.982, 5.379, 12.295], [-6.872, 5.277, 12.359], [-8.219, 2.884, 12.933], [-2.54, 3.157, 13.13], [-4.077, -0.026, 13.45], [-9.757, 5.018, 13.454], [-11.38, 2.66, 14.037], [-5.528, 2.574, 14.216], [-8.108, 1.209, 14.773], [-2.396, 1.315, 14.787], [-5.892, 5.304, 15.134], [-0.201, 5.404, 15.048], [-2.726, 3.989, 15.833], [-8.412, 3.897, 15.753], [-10.03, 1.54, 16.424], [-4.212, 1.533, 16.555], [-5.662, 3.619, 16.942], [-11.437, 3.66, 16.836], [-1.42, 1.174, 17.512], [-7.178, 1.181, 17.499], [-3.932, 5.228, 18.29], [-9.735, 5.24, 18.203], [-1.768, 3.869, 18.548], [-7.581, 3.881, 18.543], [-4.313, 2.476, 19.311], [-10.109, 2.504, 19.211], [-0.075, 5.489, 19.908], [-5.846, 5.464, 19.914], [-7.256, 2.137, 20.3], [-1.522, 2.13, 20.322], [-3.017, 5.105, 21.027], [-8.845, 5.207, 20.948], [-5.558, 3.73, 21.683], [-11.39, 3.764, 21.707], [-3.369, 2.366, 22.064], [-9.184, 2.484, 21.914], [-5.923, 1.036, 22.715], [-0.205, 1.0, 22.713]]}}, {"contact_face": "(101)", "contact_strains_percent": [6.3, 1.0], "area_angstrom2": 62.8, "formula": "Ga24Sc18Si76", "electron_barrier_eV": 0.47, "hole_barrier_eV": 0.65, "interface_energy_J_per_m2": 0.73, "rough_electron_barriers_at_the_semiconductors_upper_and_lower_faces_from_the_field_in_its_middle_eV": [0.64, 0.31], "k_mesh": [4, 4, 1], "largest_force_eV_per_angstrom": 0.07, "relaxation_settled": true, "thickest_mixed_layer_angstrom": 0.0, "contact_atoms": 42, "contact_atoms_over_3.6_angstrom_from_the_semiconductors": 25, "structure_from_the_learned_potential": {"lattice_angstrom": [[3.846, 5.44, 0.0], [-7.693, 5.44, 0.0], [1.854, 2.546, 36.725]], "species": ["Ga", "Ga", "Ga", "Ga", "Ga", "Ga", "Ga", "Ga", "Sc", "Sc", "Sc", "Sc", "Sc", "Sc", "Si", "Si", "Si", "Si", "Si", "Si", "Si", "Si", "Si", "Si", "Si", "Si", "Si", "Si", "Si", "Si", "Si", "Si", "Si", "Si", "Si", "Si", "Si", "Si", "Si", "Si", "Si", "Si", "Si", "Si", "Si", "Si", "Si", "Si", "Si", "Si", "Si", "Si", "Si", "Si", "Si", "Si", "Si", "Si", "Si", "Si", "Si", "Si", "Si", "Si", "Si", "Si", "Si", "Si", "Si", "Si", "Si", "Si", "Si", "Si", "Si", "Si", "Si", "Si", "Si", "Si", "Si", "Si", "Si", "Si", "Si", "Si", "Si", "Si", "Si", "Si", "Sc", "Sc", "Sc", "Sc", "Ga", "Ga", "Ga", "Ga", "Ga", "Ga", "Ga", "Ga", "Sc", "Sc", "Sc", "Sc", "Ga", "Ga", "Ga", "Ga", "Ga", "Ga", "Ga", "Ga", "Sc", "Sc", "Sc", "Sc"], "cartesian_positions_angstrom": [[-4.639, 6.888, -15.951], [1.157, 7.019, -15.982], [-6.087, 4.625, -15.946], [-0.425, 4.81, -16.004], [-2.328, 6.118, -14.813], [-0.213, 0.652, -14.797], [1.239, 2.755, -14.583], [-0.72, 8.159, -14.478], [-3.572, 8.63, -13.891], [-1.763, 3.38, -13.851], [1.141, 5.436, -13.681], [-4.893, 5.516, -13.502], [-1.636, 5.99, -12.108], [-0.177, 1.328, -12.009], [-5.551, 8.082, -11.795], [0.95, 7.332, -11.78], [-1.848, 8.515, -11.559], [-3.609, 4.114, -11.573], [0.052, 3.937, -11.64], [-3.855, 9.635, -11.419], [-5.69, 6.803, -9.72], [-3.709, 5.478, -9.643], [1.845, 6.759, -9.641], [-0.024, 5.324, -9.644], [-1.846, 6.939, -9.587], [3.848, 5.498, -9.506], [-5.772, 8.146, -7.75], [-1.95, 2.69, -7.717], [-3.789, 4.136, -7.691], [-1.874, 8.233, -7.657], [-0.036, 4.029, -7.699], [-3.851, 9.518, -7.65], [-1.9, 6.811, -5.768], [-5.763, 6.811, -5.79], [-1.94, 1.349, -5.776], [-3.831, 5.466, -5.761], [-0.001, 0.016, -5.75], [-0.004, 5.414, -5.782], [-3.846, 4.08, -3.846], [-3.846, 9.519, -3.846], [0.0, 4.08, -3.846], [-1.923, 8.159, -3.846], [1.923, 2.72, -3.846], [-1.923, 2.72, -3.846], [-1.923, 6.8, -1.923], [-5.77, 6.8, -1.923], [-1.923, 1.36, -1.923], [-3.846, 5.44, -1.923], [0.0, 0.0, -1.923], [0.0, 5.44, -1.923], [-3.846, 4.08, 0.0], [-3.846, 9.519, 0.0], [0.0, 4.08, 0.0], [-1.923, 8.159, 0.0], [1.923, 2.72, 0.0], [-1.923, 2.72, 0.0], [-1.923, 6.8, 1.923], [-5.77, 6.8, 1.923], [-1.923, 1.36, 1.923], [-3.846, 5.44, 1.923], [0.0, 0.0, 1.923], [0.0, 5.44, 1.923], [-3.846, 4.08, 3.846], [-3.846, 9.519, 3.846], [0.0, 4.08, 3.846], [-1.923, 8.159, 3.846], [1.923, 2.72, 3.846], [-1.923, 2.72, 3.846], [-1.926, 6.796, 5.735], [-5.747, 6.811, 5.784], [-1.952, 1.335, 5.768], [-3.832, 5.421, 5.807], [0.002, 0.035, 5.755], [-0.027, 5.401, 5.8], [-1.912, 8.22, 7.584], [1.935, 2.752, 7.706], [-0.058, 3.988, 7.723], [-3.837, 9.558, 7.666], [-1.97, 2.617, 7.733], [-3.815, 4.076, 7.768], [-1.985, 6.858, 9.412], [-5.636, 6.795, 9.584], [-0.205, 5.347, 9.635], [-7.608, 5.435, 9.643], [1.813, 6.62, 9.666], [-3.784, 5.358, 9.773], [-2.553, 2.482, 11.537], [-3.245, 9.54, 11.539], [-0.875, 4.175, 11.617], [-4.775, 7.704, 11.629], [-1.942, 7.089, 12.0], [0.146, 1.632, 11.93], [-4.114, 4.631, 12.488], [1.704, 4.622, 12.784], [0.45, 7.283, 13.761], [-7.024, 5.035, 13.823], [-1.106, 5.12, 13.842], [-5.474, 7.202, 13.898], [-1.634, 8.594, 14.672], [-3.147, 6.44, 14.7], [-1.18, 1.08, 14.796], [0.273, 3.178, 14.83], [-4.557, 9.058, 15.893], [-2.621, 3.658, 15.844], [0.327, 5.66, 16.262], [-5.477, 5.628, 16.265], [0.707, 2.88, 17.331], [-1.222, 8.32, 17.198], [-2.732, 6.198, 17.217], [-0.76, 0.736, 17.31], [-2.756, 2.105, 18.251], [-4.667, 7.508, 18.325], [-3.124, 9.694, 18.326], [-1.245, 4.294, 18.287], [1.622, 4.736, 19.309], [-4.125, 4.677, 19.292], [-1.38, 6.851, 19.797], [0.566, 1.403, 19.904]]}, "structure_relaxed_in_r2scan": {"lattice_angstrom": [[3.846, 5.44, 0.0], [-7.693, 5.44, 0.0], [1.854, 2.514, 36.807]], "species": ["Ga", "Ga", "Ga", "Ga", "Ga", "Ga", "Ga", "Ga", "Sc", "Sc", "Sc", "Sc", "Sc", "Sc", "Si", "Si", "Si", "Si", "Si", "Si", "Si", "Si", "Si", "Si", "Si", "Si", "Si", "Si", "Si", "Si", "Si", "Si", "Si", "Si", "Si", "Si", "Si", "Si", "Si", "Si", "Si", "Si", "Si", "Si", "Si", "Si", "Si", "Si", "Si", "Si", "Si", "Si", "Si", "Si", "Si", "Si", "Si", "Si", "Si", "Si", "Si", "Si", "Si", "Si", "Si", "Si", "Si", "Si", "Si", "Si", "Si", "Si", "Si", "Si", "Si", "Si", "Si", "Si", "Si", "Si", "Si", "Si", "Si", "Si", "Si", "Si", "Si", "Si", "Si", "Si", "Sc", "Sc", "Sc", "Sc", "Ga", "Ga", "Ga", "Ga", "Ga", "Ga", "Ga", "Ga", "Sc", "Sc", "Sc", "Sc", "Ga", "Ga", "Ga", "Ga", "Ga", "Ga", "Ga", "Ga", "Sc", "Sc", "Sc", "Sc"], "cartesian_positions_angstrom": [[-4.613, 6.947, -15.998], [1.123, 7.046, -16.049], [-6.138, 4.721, -16.001], [-0.409, 4.801, -16.08], [-2.263, 6.117, -14.787], [-0.235, 0.69, -14.756], [1.245, 2.781, -14.61], [-0.726, 8.201, -14.54], [-3.532, 8.654, -13.865], [-1.792, 3.409, -13.866], [1.073, 5.494, -13.729], [-4.856, 5.515, -13.571], [-1.642, 5.964, -12.05], [-0.18, 1.266, -12.016], [-5.555, 8.04, -11.804], [0.958, 7.33, -11.778], [-1.854, 8.464, -11.48], [-3.642, 4.108, -11.589], [0.084, 3.918, -11.675], [-3.843, 9.554, -11.342], [-5.679, 6.806, -9.715], [-3.723, 5.452, -9.627], [1.845, 6.761, -9.63], [-0.006, 5.302, -9.658], [-1.851, 6.889, -9.54], [3.85, 5.507, -9.488], [-5.778, 8.142, -7.746], [-1.957, 2.686, -7.705], [-3.797, 4.128, -7.675], [-1.877, 8.223, -7.644], [-0.04, 4.024, -7.7], [-3.855, 9.51, -7.645], [-1.902, 6.808, -5.76], [-5.764, 6.812, -5.788], [-1.94, 1.347, -5.773], [-3.834, 5.465, -5.755], [-0.001, 0.012, -5.75], [-0.005, 5.409, -5.785], [-3.846, 4.08, -3.846], [-3.846, 9.519, -3.846], [0.0, 4.08, -3.846], [-1.923, 8.159, -3.846], [1.923, 2.72, -3.846], [-1.923, 2.72, -3.846], [-1.923, 6.8, -1.923], [-5.77, 6.8, -1.923], [-1.923, 1.36, -1.923], [-3.846, 5.44, -1.923], [0.0, 0.0, -1.923], [0.0, 5.44, -1.923], [-3.846, 4.08, 0.0], [-3.846, 9.519, 0.0], [0.0, 4.08, 0.0], [-1.923, 8.159, 0.0], [1.923, 2.72, 0.0], [-1.923, 2.72, 0.0], [-1.923, 6.8, 1.923], [-5.77, 6.8, 1.923], [-1.923, 1.36, 1.923], [-3.846, 5.44, 1.923], [0.0, 0.0, 1.923], [0.0, 5.44, 1.923], [-3.846, 4.08, 3.846], [-3.846, 9.519, 3.846], [0.0, 4.08, 3.846], [-1.923, 8.159, 3.846], [1.923, 2.72, 3.846], [-1.923, 2.72, 3.846], [-1.942, 6.789, 5.74], [-5.748, 6.805, 5.781], [-1.96, 1.327, 5.756], [-3.841, 5.407, 5.799], [-0.005, 0.037, 5.748], [-0.038, 5.401, 5.791], [-1.936, 8.183, 7.606], [1.923, 2.756, 7.698], [-0.064, 3.988, 7.703], [-3.843, 9.556, 7.651], [-1.979, 2.612, 7.709], [-3.848, 4.045, 7.738], [-2.046, 6.832, 9.461], [-5.62, 6.785, 9.567], [-0.231, 5.367, 9.588], [-7.623, 5.453, 9.615], [1.792, 6.646, 9.652], [-3.819, 5.296, 9.739], [-2.557, 2.553, 11.492], [-3.279, 9.581, 11.505], [-0.849, 4.207, 11.591], [-4.783, 7.735, 11.605], [-1.896, 7.235, 12.044], [0.145, 1.673, 11.912], [-4.094, 4.702, 12.501], [1.728, 4.618, 12.811], [0.548, 7.31, 13.736], [-7.003, 5.008, 13.793], [-1.083, 5.158, 13.807], [-5.447, 7.203, 13.885], [-1.584, 8.588, 14.7], [-3.107, 6.458, 14.746], [-1.144, 1.071, 14.831], [0.303, 3.18, 14.839], [-4.58, 9.088, 15.881], [-2.597, 3.69, 15.834], [0.288, 5.705, 16.261], [-5.475, 5.653, 16.258], [0.716, 2.882, 17.321], [-1.179, 8.352, 17.222], [-2.69, 6.21, 17.242], [-0.756, 0.727, 17.313], [-2.738, 2.109, 18.262], [-4.646, 7.508, 18.333], [-3.104, 9.696, 18.345], [-1.215, 4.292, 18.303], [1.661, 4.708, 19.371], [-4.098, 4.697, 19.381], [-1.413, 6.9, 19.798], [0.549, 1.426, 19.892]]}}, {"contact_face": "(112)", "contact_strains_percent": [4.4, -1.6], "area_angstrom2": 83.7, "formula": "Ga36Sc22Si104", "electron_barrier_eV": 0.32, "hole_barrier_eV": 0.8, "interface_energy_J_per_m2": 0.86, "k_mesh": [4, 4, 1], "largest_force_eV_per_angstrom": 0.059, "relaxation_settled": true, "thickest_mixed_layer_angstrom": 0.0, "contact_atoms": 58, "contact_atoms_over_3.6_angstrom_from_the_semiconductors": 38, "structure_from_the_learned_potential": {"lattice_angstrom": [[-7.693, 0.0, 0.0], [-3.846, -10.879, 0.0], [-2.293, 1.78, 37.792]], "species": ["Sc", "Sc", "Ga", "Ga", "Ga", "Ga", "Ga", "Ga", "Ga", "Sc", "Sc", "Ga", "Ga", "Sc", "Sc", "Ga", "Sc", "Si", "Si", "Si", "Si", "Si", "Si", "Si", "Si", "Si", "Si", "Si", "Si", "Si", "Si", "Si", "Si", "Si", "Si", "Si", "Si", "Si", "Si", "Si", "Si", "Si", "Si", "Si", "Si", "Si", "Si", "Si", "Si", "Si", "Si", "Si", "Si", "Si", "Si", "Si", "Si", "Si", "Si", "Si", "Si", "Si", "Si", "Si", "Si", "Si", "Si", "Si", "Si", "Si", "Si", "Si", "Si", "Si", "Si", "Si", "Si", "Si", "Si", "Si", "Si", "Si", "Si", "Si", "Si", "Si", "Si", "Si", "Si", "Si", "Si", "Si", "Si", "Si", "Si", "Si", "Si", "Si", "Si", "Si", "Si", "Si", "Si", "Si", "Si", "Si", "Si", "Si", "Si", "Si", "Si", "Si", "Si", "Si", "Si", "Si", "Si", "Si", "Si", "Si", "Si", "Sc", "Ga", "Sc", "Sc", "Ga", "Ga", "Sc", "Sc", "Ga", "Ga", "Ga", "Ga", "Ga", "Ga", "Ga", "Sc", "Sc", "Sc", "Sc", "Ga", "Ga", "Ga", "Ga", "Ga", "Ga", "Ga", "Ga", "Sc", "Sc", "Sc", "Sc", "Ga", "Ga", "Ga", "Ga", "Ga", "Ga", "Ga", "Ga", "Sc", "Sc"], "cartesian_positions_angstrom": [[-4.984, -2.337, -16.137], [-3.103, -7.718, -16.009], [-2.193, -1.191, -15.923], [-8.129, -6.709, -15.87], [-7.07, -4.383, -15.614], [-5.032, -9.732, -15.453], [-9.499, -10.753, -14.643], [-3.848, -5.608, -14.038], [-2.741, -3.178, -14.121], [-7.739, -2.002, -14.078], [-6.024, -7.331, -14.023], [-8.651, -8.538, -13.925], [-4.838, -1.877, -13.519], [-8.839, -5.389, -13.436], [-6.678, -10.69, -13.397], [-6.057, -4.417, -13.268], [-3.597, -9.472, -12.96], [-3.736, -6.791, -11.726], [-1.93, -2.755, -11.675], [-9.4, -8.077, -11.571], [-5.7, -8.33, -11.534], [-7.458, -6.748, -11.53], [-7.854, -1.144, -11.533], [-6.006, -2.672, -11.453], [-3.879, -1.462, -11.348], [-3.827, -5.463, -9.733], [-1.872, -4.127, -9.718], [-9.618, -9.47, -9.649], [-5.754, -4.093, -9.596], [-7.632, -5.461, -9.584], [-7.726, -10.842, -9.562], [-5.783, -9.505, -9.532], [-3.858, -10.826, -9.546], [-1.911, -2.743, -7.763], [-3.85, -6.768, -7.737], [-9.63, -8.14, -7.701], [-5.74, -2.719, -7.681], [-3.824, -1.362, -7.672], [-7.702, -6.795, -7.659], [-7.676, -1.383, -7.682], [-5.774, -8.123, -7.647], [-9.617, -9.519, -5.779], [-5.758, -9.522, -5.758], [-5.765, -4.084, -5.764], [-1.923, -4.067, -5.791], [-7.699, -5.426, -5.754], [-3.84, -5.434, -5.783], [-3.839, 0.008, -5.759], [0.005, -0.007, -5.768], [-7.693, -6.8, -3.846], [-3.846, -6.8, -3.846], [-3.846, -1.36, -3.846], [-7.693, -1.36, -3.846], [-5.77, -2.72, -3.846], [-1.923, -2.72, -3.846], [-5.77, -8.159, -3.846], [-9.616, -8.159, -3.846], [-5.77, -4.08, -1.923], [-1.923, -4.08, -1.923], [-5.77, -9.519, -1.923], [-9.616, -9.519, -1.923], [-3.846, 0.0, -1.923], [0.0, 0.0, -1.923], [-3.846, -5.44, -1.923], [-7.693, -5.44, -1.923], [-3.846, -1.36, 0.0], [-7.693, -1.36, 0.0], [-3.846, -6.8, 0.0], [-7.693, -6.8, 0.0], [-5.77, -8.159, 0.0], [-9.616, -8.159, 0.0], [-1.923, -2.72, 0.0], [-5.77, -2.72, 0.0], [-5.77, -9.519, 1.923], [-9.616, -9.519, 1.923], [-1.923, -4.08, 1.923], [-5.77, -4.08, 1.923], [-3.846, -5.44, 1.923], [-7.693, -5.44, 1.923], [0.0, 0.0, 1.923], [-3.846, 0.0, 1.923], [-3.846, -6.8, 3.846], [-7.693, -6.8, 3.846], [-7.693, -1.36, 3.846], [-3.846, -1.36, 3.846], [-1.923, -2.72, 3.846], [-5.77, -2.72, 3.846], [-9.616, -8.159, 3.846], [-5.77, -8.159, 3.846], [-1.93, -4.085, 5.784], [-5.763, -4.094, 5.754], [-9.623, -9.528, 5.758], [-5.774, -9.513, 5.767], [-0.011, 0.003, 5.757], [-3.845, -0.001, 5.78], [-7.698, -5.435, 5.763], [-3.847, -5.452, 5.79], [-7.689, -1.394, 7.645], [-5.761, -2.722, 7.657], [-5.787, -8.139, 7.68], [-9.638, -8.161, 7.671], [-7.724, -6.802, 7.679], [-3.832, -1.378, 7.704], [-1.918, -2.749, 7.738], [-3.858, -6.779, 7.758], [-7.679, -0.014, 9.532], [-5.758, -9.576, 9.546], [-9.584, -9.556, 9.564], [-7.71, -5.425, 9.589], [-5.831, -4.062, 9.576], [-3.846, -0.05, 9.655], [-3.896, -5.389, 9.706], [-1.942, -4.054, 9.733], [-9.576, -8.048, 11.343], [-7.45, -6.842, 11.446], [-5.601, -8.368, 11.524], [-6.008, -2.785, 11.524], [-7.76, -1.196, 11.528], [-4.066, -1.453, 11.572], [-3.835, -6.759, 11.659], [-2.037, -2.734, 11.731], [-6.013, -10.92, 12.944], [-7.38, -5.074, 13.245], [-10.618, -9.704, 13.387], [-4.601, -4.123, 13.421], [-8.617, -7.613, 13.515], [-4.806, -0.975, 13.927], [-7.441, -2.178, 14.022], [-5.719, -7.513, 14.071], [-3.033, -6.347, 14.115], [-1.907, -3.932, 14.053], [-7.804, -9.631, 14.622], [-4.581, -10.647, 15.443], [-6.378, -5.129, 15.598], [-5.319, -2.803, 15.85], [-3.565, -8.317, 15.912], [-2.653, -1.791, 15.998], [-8.46, -7.178, 16.138], [-9.478, -10.686, 16.633], [-3.632, -5.165, 16.594], [-8.64, -4.184, 16.561], [-6.635, -9.601, 16.762], [-5.744, -7.244, 17.04], [-7.629, -1.883, 16.958], [-10.13, -8.25, 18.197], [-4.343, -2.823, 18.177], [-3.43, -0.501, 18.515], [-9.201, -5.88, 18.559], [-6.443, -4.868, 18.606], [-4.492, -10.367, 18.519], [-7.404, -8.239, 19.267], [-1.606, -2.864, 19.173], [-6.548, -1.85, 19.22], [-4.622, -7.233, 19.271], [-3.714, -4.906, 19.601], [-9.463, -10.363, 19.588], [-8.117, -5.835, 20.819], [-2.303, -0.487, 20.743], [-5.273, -9.012, 21.021], [-7.092, -3.541, 21.229], [-4.411, -2.559, 21.186], [-10.109, -7.922, 21.153]]}, "structure_relaxed_in_r2scan": {"lattice_angstrom": [[-7.693, 0.0, 0.0], [-3.846, -10.879, 0.0], [-2.332, 1.756, 37.868]], "species": ["Sc", "Sc", "Ga", "Ga", "Ga", "Ga", "Ga", "Ga", "Ga", "Sc", "Sc", "Ga", "Ga", "Sc", "Sc", "Ga", "Sc", "Si", "Si", "Si", "Si", "Si", "Si", "Si", "Si", "Si", "Si", "Si", "Si", "Si", "Si", "Si", "Si", "Si", "Si", "Si", "Si", "Si", "Si", "Si", "Si", "Si", "Si", "Si", "Si", "Si", "Si", "Si", "Si", "Si", "Si", "Si", "Si", "Si", "Si", "Si", "Si", "Si", "Si", "Si", "Si", "Si", "Si", "Si", "Si", "Si", "Si", "Si", "Si", "Si", "Si", "Si", "Si", "Si", "Si", "Si", "Si", "Si", "Si", "Si", "Si", "Si", "Si", "Si", "Si", "Si", "Si", "Si", "Si", "Si", "Si", "Si", "Si", "Si", "Si", "Si", "Si", "Si", "Si", "Si", "Si", "Si", "Si", "Si", "Si", "Si", "Si", "Si", "Si", "Si", "Si", "Si", "Si", "Si", "Si", "Si", "Si", "Si", "Si", "Si", "Si", "Sc", "Ga", "Sc", "Sc", "Ga", "Ga", "Sc", "Sc", "Ga", "Ga", "Ga", "Ga", "Ga", "Ga", "Ga", "Sc", "Sc", "Sc", "Sc", "Ga", "Ga", "Ga", "Ga", "Ga", "Ga", "Ga", "Ga", "Sc", "Sc", "Sc", "Sc", "Ga", "Ga", "Ga", "Ga", "Ga", "Ga", "Ga", "Ga", "Sc", "Sc"], "cartesian_positions_angstrom": [[-4.987, -2.325, -16.185], [-3.078, -7.705, -16.05], [-2.188, -1.212, -15.942], [-8.093, -6.705, -15.909], [-7.066, -4.373, -15.63], [-4.97, -9.778, -15.422], [-9.533, -10.703, -14.665], [-3.863, -5.502, -14.118], [-2.72, -3.129, -14.136], [-7.752, -2.031, -14.094], [-6.009, -7.335, -14.042], [-8.638, -8.5, -13.954], [-4.876, -1.886, -13.56], [-8.837, -5.405, -13.507], [-6.737, -10.667, -13.434], [-6.107, -4.419, -13.266], [-3.566, -9.502, -12.872], [-3.753, -6.766, -11.772], [-1.927, -2.754, -11.672], [-9.413, -8.075, -11.556], [-5.724, -8.355, -11.553], [-7.473, -6.77, -11.561], [-7.858, -1.165, -11.53], [-5.993, -2.675, -11.442], [-3.875, -1.436, -11.379], [-3.837, -5.479, -9.751], [-1.881, -4.138, -9.73], [-9.634, -9.473, -9.638], [-5.763, -4.101, -9.592], [-7.636, -5.48, -9.604], [-7.738, -10.851, -9.564], [-5.792, -9.513, -9.532], [-3.869, -10.842, -9.545], [-1.916, -2.755, -7.769], [-3.852, -6.769, -7.744], [-9.634, -8.146, -7.693], [-5.741, -2.728, -7.682], [-3.827, -1.364, -7.675], [-7.705, -6.798, -7.668], [-7.68, -1.393, -7.683], [-5.775, -8.127, -7.651], [-9.619, -9.522, -5.776], [-5.759, -9.522, -5.759], [-5.765, -4.086, -5.763], [-1.924, -4.068, -5.793], [-7.7, -5.432, -5.761], [-3.84, -5.44, -5.787], [-3.839, 0.002, -5.762], [0.002, -0.013, -5.77], [-7.693, -6.8, -3.846], [-3.846, -6.8, -3.846], [-3.846, -1.36, -3.846], [-7.693, -1.36, -3.846], [-5.77, -2.72, -3.846], [-1.923, -2.72, -3.846], [-5.77, -8.159, -3.846], [-9.616, -8.159, -3.846], [-5.77, -4.08, -1.923], [-1.923, -4.08, -1.923], [-5.77, -9.519, -1.923], [-9.616, -9.519, -1.923], [-3.846, 0.0, -1.923], [0.0, 0.0, -1.923], [-3.846, -5.44, -1.923], [-7.693, -5.44, -1.923], [-3.846, -1.36, 0.0], [-7.693, -1.36, 0.0], [-3.846, -6.8, 0.0], [-7.693, -6.8, 0.0], [-5.77, -8.159, 0.0], [-9.616, -8.159, 0.0], [-1.923, -2.72, 0.0], [-5.77, -2.72, 0.0], [-5.77, -9.519, 1.923], [-9.616, -9.519, 1.923], [-1.923, -4.08, 1.923], [-5.77, -4.08, 1.923], [-3.846, -5.44, 1.923], [-7.693, -5.44, 1.923], [0.0, 0.0, 1.923], [-3.846, 0.0, 1.923], [-3.846, -6.8, 3.846], [-7.693, -6.8, 3.846], [-7.693, -1.36, 3.846], [-3.846, -1.36, 3.846], [-1.923, -2.72, 3.846], [-5.77, -2.72, 3.846], [-9.616, -8.159, 3.846], [-5.77, -8.159, 3.846], [-1.928, -4.08, 5.785], [-5.761, -4.089, 5.758], [-9.623, -9.522, 5.76], [-5.771, -9.506, 5.767], [-0.01, 0.004, 5.756], [-3.842, 0.003, 5.775], [-7.696, -5.433, 5.76], [-3.844, -5.451, 5.79], [-7.685, -1.391, 7.647], [-5.754, -2.718, 7.661], [-5.781, -8.126, 7.678], [-9.633, -8.156, 7.672], [-7.72, -6.792, 7.677], [-3.825, -1.372, 7.69], [-1.915, -2.749, 7.74], [-3.851, -6.765, 7.764], [-7.668, -0.005, 9.526], [-5.744, -9.556, 9.537], [-9.567, -9.548, 9.56], [-7.697, -5.414, 9.58], [-5.822, -4.038, 9.593], [-3.825, -0.046, 9.635], [-3.883, -5.378, 9.72], [-1.929, -4.036, 9.746], [-9.577, -8.071, 11.364], [-7.456, -6.837, 11.427], [-5.594, -8.348, 11.516], [-5.986, -2.749, 11.549], [-7.732, -1.163, 11.545], [-4.045, -1.445, 11.554], [-3.834, -6.759, 11.66], [-2.013, -2.753, 11.771], [-6.038, -10.882, 12.851], [-7.332, -5.086, 13.243], [-10.558, -9.716, 13.416], [-4.602, -4.106, 13.48], [-8.573, -7.619, 13.541], [-4.813, -1.0, 13.938], [-7.442, -2.173, 14.029], [-5.696, -7.479, 14.073], [-3.037, -6.389, 14.121], [-1.886, -4.025, 14.106], [-7.758, -9.677, 14.638], [-4.626, -10.604, 15.399], [-6.368, -5.132, 15.604], [-5.342, -2.798, 15.877], [-3.56, -8.293, 15.923], [-2.664, -1.798, 16.025], [-8.45, -7.177, 16.16], [-9.498, -10.67, 16.634], [-3.618, -5.14, 16.576], [-8.641, -4.175, 16.61], [-6.661, -9.588, 16.807], [-5.724, -7.24, 17.046], [-7.654, -1.845, 16.959], [-10.135, -8.255, 18.223], [-4.378, -2.851, 18.198], [-3.436, -0.525, 18.534], [-9.175, -5.893, 18.593], [-6.433, -4.891, 18.674], [-4.53, -10.398, 18.548], [-7.39, -8.224, 19.29], [-1.638, -2.851, 19.164], [-6.589, -1.848, 19.242], [-4.636, -7.216, 19.302], [-3.693, -4.89, 19.637], [-9.473, -10.369, 19.62], [-8.112, -5.894, 20.878], [-2.352, -0.502, 20.793], [-5.259, -9.033, 21.029], [-7.119, -3.566, 21.228], [-4.453, -2.597, 21.261], [-10.117, -7.954, 21.207]]}}], "notes_on_the_results": {"notes": ["in 1 of its 4 cells the two crystals have mixed, so the interface isn't abrupt: the barrier there is that of the mixed layer found, and not of the contact's own crystal and face, and the interface energy includes the heat of that reaction, as far as this thin cell and short search let it go", "the search could add or remove atoms at the chemical potentials given, as if from a reservoir, and the interface energy includes what that gained; had the two crystals been their only source, with pure elements left over, the same cells would give 1.32 J/m², or less if those elements reacted in turn"]}, "run_times": ["structure search with the learned potential PET-MAD, 8 runs (118 to 180 atoms): 514 to 974 s each on 16 vCPUs (AMD EPYC, Intel Xeon).", "r²SCAN relaxation in our DFT code, 4 runs (118 to 168 atoms): 75 to 245 s each on 16 vCPUs (AMD EPYC).", "r²SCAN single point in our DFT code (168 atoms): 1,975 s on 16 vCPUs (Intel Xeon).", "r²SCAN single point in our DFT code, 3 runs (118 to 162 atoms): 78 to 145 s each on 16 vCPUs (AMD EPYC)."]}